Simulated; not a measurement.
{"formula": "IrPt3Ge4", "space_group": "Pm", "property": "optical response and colour of a metal", "method": {"name": "r²SCAN", "program": "dft", "known_error": "In our tests on 21 metals, its reflectance near 633 nm missed the measured one by 4 percentage points in the median, but by 19 to 28 in copper, TiN and AuAl₂, and in an earlier test by 38 in VN."}, "notes": ["The spectrum is that of independent particles, without local fields or spin–orbit coupling. The free electrons' damping isn't calculated, but taken as 0.1 eV. The transitions between bands are smeared by 0.1 eV, and their lifetimes, which would smooth peaks and dips, are left out.", "A reflectance is a flat surface's at normal incidence, and the colour is that of its mirror reflection in daylight. They and ε are means over polarisations. The film is free-standing and has that mean ε, and the sunlight is AM1.5G. The sphere is far smaller than the wavelength, and a value for a range is a mean over photon energy.", "The lowest plasmon is taken as the first energy at which ε₁ rises through zero with an ε₂ under 2, or under 5 if that zero is sharp. The strongest peak of energy loss can lie far higher. Over 8 eV ε₁ often grazes zero, so the plasmon can be many eV wide, and another zero could have counted. Its energy hasn't been tested against measurement."], "structure": {"cell": {"a": 5.643, "b": 3.709, "c": 6.16, "beta": 90.23}, "sites": [["Ir", "1a", 0, 0, 0], ["Pt", "1a", 0.4981, 0, 0.109], ["Pt", "1b", 0.4919, 0.5, 0.4981], ["Pt", "1b", 0.9935, 0.5, 0.6119], ["Ge", "1a", 0.308, 0, 0.7198], ["Ge", "1a", 0.8166, 0, 0.3867], ["Ge", "1b", 0.1767, 0.5, 0.2136], ["Ge", "1b", 0.6929, 0.5, 0.8973]], "relaxed_in": "r²SCAN", "starting_structure": "a calculated one from the Open Quantum Materials Database"}, "values": {"unscreened_plasma_energy_of_free_electrons_eV": 3.5, "least_unscreened_plasma_energy_over_polarisations_eV": 2.93, "polarisation_of_plasmon_and_onset": "in the direction in which the crystal conducts best", "lowest_plasmon_eV": 19.28, "interband_onset_eV": null, "reflectance_percent": {"450 nm": 51, "550 nm": 49, "633 nm": 48, "650 nm": 48}, "permittivity_at_633_nm": {"ε1": 11, "ε2": 18}, "interband_ε2": {"0.5 eV": 37, "0.75 eV": 20, "1 eV": 18, "1.25 eV": 17, "1.5 eV": 20, "2 eV": 18, "3 eV": 18, "5 eV": 12}, "colour_CIELAB": {"L*": 75, "a*": 0, "b*": -2, "C*": 2}, "sunlight_absorbed_by_an_opaque_piece_percent": 50, "daylight_through_a_10_nm_film_percent": 22, "width_of_hyperbolic_range_eV": 0.0, "absorption_of_a_small_sphere_in_water_um2_per_um3": {"400 to 700 nm": 10, "700 to 1350 nm": 4.4}, "mean_interband_ε2_from_800_to_2500_nm": 20}, "ground_state": {"method": "r²SCAN", "program": "dft", "energy_above_hull_meV_per_atom": 2, "magnetic_order": "none"}, "notes_on_the_results": {"notes": ["The free electrons' plasma energy is 3.50 eV (4.3 along b, 3.1 nearly perpendicular to the bc plane and 2.9 at 7° from c). The plasmon is given for light polarised in the direction in which the crystal conducts best. That polarisation's ε₁ first rises through zero at 1.10 eV, but with an ε₂ of 27 that is too damped to count as a plasmon. The lowest zero that is sharp, or has little loss, is the plasmon at 19.28 eV.", "For light polarised in the direction in which the crystal conducts best, the ε₂ of the transitions between bands is already over 1 at 0.3 eV, the lowest energy that is looked at, so no onset is given. A clear window, in which it stays under 1 just above the plasmon, is looked for only where the plasmon lies under 5 eV.", "At 633 nm, depending on the polarisation, the reflectance runs from 45 to 50%, a contrast of 5 points.", "The absorption of a small sphere of it in water has no strong, clear peak between 0.5 and 5 eV, but rises to 41 μm² per μm³ by 5 eV. The sphere's plasmon needs ε₁ near −3.5 and a small ε₂.", "From 4.52 eV to 5.85 eV, ε₁ is negative for one polarisation and positive for another, and that is the widest of several such stretches. But to count as hyperbolic it has to be larger in size than ε₂ in both, and no such range is 0.05 eV wide. Within that stretch it comes nearest at 5.59 eV, where ε is −1.2 + 12i at 43° from a and 0.99 + 9.6i along b."]}, "run_times": {"this_property": ["r²SCAN single point with independent-particle optics (8 atoms, 448 k-points, 112-point k-mesh for the optics, 125 bands, k·p interpolation between the k-points): 1.9 min on 4 vCPUs (AMD EPYC)."]}}